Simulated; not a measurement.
{"material": "VPt₂ on InP(001)", "family": "metallic compounds on III–V and II–VI semiconductors", "design": {"semiconductor": "InP", "face": "(001)", "contact": "VPt2"}, "name": "VPt₂ on InP(001)", "semiconductor": "InP", "semiconductor_face": "(001)", "contact": "VPt2", "contact_structure": "relaxed from COD 1538092", "contact_space_group": "Immm", "spin": "none, so any magnetic order is left out", "terminating_element": null, "segregated_element": null, "method": "Periodic cells of alternating semiconductor and contact, each with two interfaces and its own orientation of the contact, which takes the strain. The learned potential PET-MAD chose each cell's endings and arrangement. Our DFT code then relaxed all but the semiconductor's middle in r²SCAN (PAW, 480 eV). A barrier joins r²SCAN's Fermi level to the bulk's HSE06 band edges through the electrostatic potential in that middle, with spin–orbit coupling in the valence edge. It and the interface energy are means of the cell's two interfaces. The interface energy is against the bulk semiconductor and the strained contact, whose strain energy is the learned potential's, at the chemical potentials given, which are in the middle of any range that is left free, and against the pure element for any added atoms. That with no reservoir has each cell at the potentials that favour it least, of those that the two crystals allow. A relaxation has settled once its forces are under 0.12 eV/Å and the next step promises under 0.03 eV, or once they are under 0.35 eV/Å and two steps have gained under 0.03 eV.", "check_against_measurements": {"summary": "This method failed its comparison with measurements on such contacts. Against 47 published barriers of cleanly laid contacts on III–V crystals, nearly all pure metals and two on an antimony-covered face, it was 0.30 eV off (root mean square), and 0.19 eV too low on average. The difference between two contacts on one crystal was 0.22 eV off, which is worse than the 0.17 eV of predicting none, though the difference between two semiconductors under one metal did beat that. These compounds, the ordered alloys and interface energies are unchecked. So these values are this method's, and aren't known to be a real contact's.", "properties": {}}, "notes": ["every interface is clean and at 0 K; the search lets the outer 3 to 4 Å of each crystal mix, which for a reactive metal can take up most or all of the contact, as that may be only 11 Å thick", "the search is short and can miss the lowest arrangement, and the barriers have no image lowering or band bending", "the k-mesh is shifted to leave out the zone's centre, so states at a band's very edge aren't sampled; a negative barrier means that the Fermi level lies in the band, and its size is rough", "VASP supplied the band edges' small steps from the k-mesh to the true extrema, and the spin–orbit shift"], "caution": "Some of these results are doubtful; see the notes after them.", "electron_barrier_eV": 0.44, "hole_barrier_eV": 0.9, "hse06_band_gap_eV": 1.34, "interface_energy_J_per_m2": 0.69, "interface_energy_with_no_reservoir_J_per_m2": 1.29, "values_are": "means over the cells", "cells_without_a_result": 0, "barrier_standard_error_eV": 0.07, "barrier_standard_error_is": "from the 0.14 eV by which such a contact's cells usually scatter", "chemical_potentials_against_the_elements_eV": {"In": -0.38, "P": -0.38, "V": -0.9, "Pt": -0.45}, "cells": [{"contact_face": "(010)", "contact_strains_percent": [2.3, -0.2], "area_angstrom2": 69.7, "formula": "In33P37Pt40V17", "electron_barrier_eV": 0.44, "hole_barrier_eV": 0.89, "interface_energy_J_per_m2": 0.71, "k_mesh": [4, 4, 1], "largest_force_eV_per_angstrom": 0.178, "relaxation_settled": true, "thickest_mixed_layer_angstrom": 3.1, "contact_atoms": 57, "contact_atoms_over_3.6_angstrom_from_the_semiconductors": 23, "structure_from_the_learned_potential": {"lattice_angstrom": [[8.349, 0.0, 0.0], [0.0, 8.349, 0.0], [-1.266, 0.109, 37.277]], "species": ["V", "P", "V", "Pt", "Pt", "V", "Pt", "Pt", "Pt", "P", "V", "Pt", "Pt", "P", "Pt", "Pt", "P", "Pt", "Pt", "P", "In", "In", "In", "In", "P", "P", "P", "P", "In", "In", "In", "In", "P", "P", "P", "P", "In", "In", "In", "In", "P", "P", "P", "P", "In", "In", "In", "In", "P", "P", "P", "P", "In", "In", "In", "In", "P", "P", "P", "P", "In", "In", "In", "In", "P", "P", "P", "P", "In", "In", "In", "In", "P", "P", "P", "P", "In", "In", "In", "In", "P", "Pt", "Pt", "P", "Pt", "Pt", "In", "Pt", "P", "V", "P", "Pt", "Pt", "Pt", "V", "Pt", "Pt", "V", "Pt", "V", "V", "V", "V", "Pt", "Pt", "Pt", "Pt", "Pt", "Pt", "V", "V", "V", "Pt", "Pt", "Pt", "Pt", "Pt", "Pt", "V", "V", "V", "Pt", "Pt", "Pt", "Pt", "Pt", "Pt"], "cartesian_positions_angstrom": [[1.178, 7.55, -14.998], [6.799, 2.267, -15.203], [3.904, 7.633, -14.862], [3.667, 2.077, -14.835], [1.096, 4.853, -14.878], [6.779, 7.566, -14.774], [3.961, 4.778, -14.821], [0.895, 2.139, -14.878], [6.723, 4.826, -14.82], [5.088, 0.184, -13.034], [1.993, 3.425, -13.026], [2.231, 0.588, -12.988], [7.047, 1.538, -12.965], [0.133, 7.948, -12.904], [2.565, 6.184, -12.876], [5.421, 6.268, -12.811], [4.104, 4.43, -12.45], [8.233, 5.661, -12.286], [4.319, 2.171, -12.13], [-0.018, 3.306, -11.837], [2.147, 2.07, -10.44], [6.463, 6.23, -10.359], [1.769, 6.185, -10.344], [6.237, 2.15, -10.293], [2.027, 8.333, -8.935], [6.3, 8.339, -8.9], [2.116, 4.127, -8.835], [6.261, 4.21, -8.79], [4.171, 4.193, -7.347], [4.16, 8.338, -7.455], [0.025, 4.157, -7.368], [-0.003, 8.354, -7.367], [4.172, 6.292, -5.906], [4.172, 2.063, -5.926], [0.006, 6.256, -5.904], [0.002, 2.079, -5.891], [6.262, 2.087, -4.428], [6.262, 6.262, -4.428], [2.087, 2.087, -4.428], [2.087, 6.262, -4.428], [6.262, 4.174, -2.952], [6.262, 0.0, -2.952], [2.087, 4.174, -2.952], [2.087, 0.0, -2.952], [0.0, 8.349, -1.476], [0.0, 4.174, -1.476], [4.174, 8.349, -1.476], [4.174, 4.174, -1.476], [0.0, 2.087, 0.0], [0.0, 6.262, 0.0], [4.174, 2.087, 0.0], [4.174, 6.262, 0.0], [2.087, 6.262, 1.476], [2.087, 2.087, 1.476], [6.262, 6.262, 1.476], [6.262, 2.087, 1.476], [2.087, 0.0, 2.952], [2.087, 4.174, 2.952], [6.262, 0.0, 2.952], [6.262, 4.174, 2.952], [4.174, 4.174, 4.428], [4.174, 8.349, 4.428], [0.0, 4.174, 4.428], [0.0, 0.0, 4.428], [4.168, 6.269, 5.884], [4.172, 2.077, 5.929], [0.023, 6.264, 5.881], [-0.014, 2.082, 5.944], [6.24, 2.077, 7.449], [6.273, 6.301, 7.308], [2.087, 2.039, 7.418], [2.095, 6.27, 7.365], [6.276, 4.248, 8.8], [2.208, 4.166, 8.852], [6.202, 8.294, 8.891], [1.984, 8.304, 8.924], [0.079, 4.625, 10.127], [4.086, 8.005, 10.367], [4.254, 4.569, 10.404], [8.221, 8.138, 10.491], [5.317, 2.283, 11.527], [8.318, 6.067, 12.29], [4.189, 6.288, 12.512], [2.134, 2.435, 12.574], [3.942, 0.814, 12.794], [6.772, 0.793, 12.805], [7.258, 3.6, 12.847], [1.154, 0.373, 12.905], [6.356, 6.818, 13.13], [4.127, 3.536, 13.115], [2.003, 6.471, 13.164], [5.454, 4.97, 14.782], [2.639, 4.941, 14.864], [2.62, 2.203, 14.885], [8.069, 7.705, 14.906], [5.422, 2.221, 14.899], [8.221, 2.158, 14.919], [5.41, 7.817, 14.954], [8.245, 4.952, 14.96], [2.708, 7.757, 14.99], [1.257, 3.564, 16.763], [6.819, 3.571, 16.747], [4.073, 3.565, 16.765], [1.254, 0.726, 16.782], [6.823, 0.729, 16.796], [4.021, 0.781, 16.817], [1.254, 6.426, 16.785], [6.794, 6.407, 16.79], [4.035, 6.412, 16.758], [8.227, 7.722, 18.667], [5.386, 7.753, 18.642], [2.66, 7.748, 18.676], [8.218, 4.918, 18.623], [5.404, 4.913, 18.643], [2.664, 4.901, 18.64], [8.219, 2.24, 18.661], [5.425, 2.237, 18.666], [2.656, 2.232, 18.702], [6.839, 3.65, 20.443], [4.009, 3.609, 20.562], [1.262, 3.571, 20.54], [6.8, 0.71, 20.523], [4.085, 0.83, 20.736], [1.251, 0.702, 20.525], [6.791, 6.399, 20.515], [4.042, 6.452, 20.577], [1.289, 6.348, 20.52]]}, "structure_relaxed_in_r2scan": {"lattice_angstrom": [[8.349, 0.0, 0.0], [0.0, 8.349, 0.0], [-1.222, 0.073, 37.292]], "species": ["V", "P", "V", "Pt", "Pt", "V", "Pt", "Pt", "Pt", "P", "V", "Pt", "Pt", "P", "Pt", "Pt", "P", "Pt", "Pt", "P", "In", "In", "In", "In", "P", "P", "P", "P", "In", "In", "In", "In", "P", "P", "P", "P", "In", "In", "In", "In", "P", "P", "P", "P", "In", "In", "In", "In", "P", "P", "P", "P", "In", "In", "In", "In", "P", "P", "P", "P", "In", "In", "In", "In", "P", "P", "P", "P", "In", "In", "In", "In", "P", "P", "P", "P", "In", "In", "In", "In", "P", "Pt", "Pt", "P", "Pt", "Pt", "In", "Pt", "P", "V", "P", "Pt", "Pt", "Pt", "V", "Pt", "Pt", "V", "Pt", "V", "V", "V", "V", "Pt", "Pt", "Pt", "Pt", "Pt", "Pt", "V", "V", "V", "Pt", "Pt", "Pt", "Pt", "Pt", "Pt", "V", "V", "V", "Pt", "Pt", "Pt", "Pt", "Pt", "Pt"], "cartesian_positions_angstrom": [[1.15, 7.559, -15.005], [6.836, 2.268, -15.241], [3.872, 7.675, -14.892], [3.68, 2.106, -14.887], [1.081, 4.915, -14.893], [6.675, 7.595, -14.782], [3.956, 4.84, -14.886], [0.941, 2.196, -14.895], [6.714, 4.879, -14.861], [5.11, 0.197, -13.055], [1.91, 3.46, -12.991], [2.228, 0.578, -13.047], [7.083, 1.553, -12.999], [0.136, 7.965, -12.879], [2.567, 6.173, -12.87], [5.416, 6.275, -12.804], [4.121, 4.416, -12.577], [8.237, 5.672, -12.284], [4.316, 2.175, -12.183], [-0.05, 3.304, -11.808], [2.146, 2.035, -10.472], [6.438, 6.227, -10.361], [1.786, 6.141, -10.334], [6.23, 2.172, -10.321], [2.04, 8.308, -8.943], [6.308, 8.359, -8.917], [2.119, 4.087, -8.837], [6.245, 4.211, -8.787], [4.16, 4.188, -7.329], [4.171, 8.338, -7.466], [0.026, 4.148, -7.375], [0.004, 8.343, -7.377], [4.173, 6.297, -5.906], [4.172, 2.055, -5.921], [0.005, 6.25, -5.906], [0.001, 2.072, -5.895], [6.262, 2.087, -4.428], [6.262, 6.262, -4.428], [2.087, 2.087, -4.428], [2.087, 6.262, -4.428], [6.262, 4.174, -2.952], [6.262, 0.0, -2.952], [2.087, 4.174, -2.952], [2.087, 0.0, -2.952], [0.0, 8.349, -1.476], [0.0, 4.174, -1.476], [4.174, 8.349, -1.476], [4.174, 4.174, -1.476], [0.0, 2.087, 0.0], [0.0, 6.262, 0.0], [4.174, 2.087, 0.0], [4.174, 6.262, 0.0], [2.087, 6.262, 1.476], [2.087, 2.087, 1.476], [6.262, 6.262, 1.476], [6.262, 2.087, 1.476], [2.087, 0.0, 2.952], [2.087, 4.174, 2.952], [6.262, 0.0, 2.952], [6.262, 4.174, 2.952], [4.174, 4.174, 4.428], [4.174, 8.349, 4.428], [0.0, 4.174, 4.428], [0.0, 0.0, 4.428], [4.17, 6.269, 5.884], [4.162, 2.076, 5.918], [0.01, 6.263, 5.884], [-0.024, 2.083, 5.949], [6.22, 2.075, 7.447], [6.265, 6.299, 7.332], [2.086, 2.035, 7.418], [2.092, 6.27, 7.359], [6.199, 4.237, 8.826], [2.182, 4.171, 8.85], [6.17, 8.305, 8.917], [2.003, 8.299, 8.926], [0.03, 4.68, 10.064], [4.068, 7.954, 10.443], [4.177, 4.584, 10.47], [8.222, 8.14, 10.461], [5.352, 2.268, 11.518], [8.237, 6.075, 12.262], [4.101, 6.277, 12.631], [2.194, 2.432, 12.539], [3.985, 0.842, 12.846], [6.773, 0.757, 12.898], [7.221, 3.603, 12.876], [1.145, 0.456, 12.8], [6.313, 6.804, 13.182], [4.155, 3.539, 13.152], [1.866, 6.5, 13.21], [5.522, 5.018, 14.778], [2.684, 4.972, 14.855], [2.616, 2.206, 14.876], [8.243, 7.652, 14.875], [5.446, 2.253, 14.953], [8.241, 2.184, 14.914], [5.371, 7.829, 14.994], [8.303, 4.967, 14.965], [2.687, 7.755, 14.97], [1.29, 3.558, 16.77], [6.886, 3.573, 16.74], [4.044, 3.572, 16.79], [1.272, 0.725, 16.77], [6.865, 0.718, 16.775], [4.026, 0.778, 16.807], [1.307, 6.41, 16.832], [6.845, 6.405, 16.778], [4.056, 6.433, 16.786], [8.238, 7.722, 18.672], [5.441, 7.758, 18.612], [2.691, 7.77, 18.681], [8.249, 4.908, 18.643], [5.427, 4.914, 18.634], [2.691, 4.888, 18.678], [8.245, 2.235, 18.667], [5.458, 2.237, 18.62], [2.679, 2.225, 18.722], [6.854, 3.669, 20.451], [4.098, 3.605, 20.564], [1.255, 3.552, 20.576], [6.827, 0.715, 20.54], [4.131, 0.867, 20.721], [1.25, 0.691, 20.518], [6.818, 6.402, 20.501], [4.088, 6.487, 20.543], [1.322, 6.373, 20.528]]}}, {"contact_face": "(001)", "contact_strains_percent": [2.9, -1.6], "area_angstrom2": 104.6, "formula": "In49P54Pt78V30", "electron_barrier_eV": 0.54, "hole_barrier_eV": 0.79, "interface_energy_J_per_m2": 0.76, "k_mesh": [4, 2, 1], "largest_force_eV_per_angstrom": 0.051, "relaxation_settled": true, "thickest_mixed_layer_angstrom": 3.2, "contact_atoms": 108, "contact_atoms_over_3.6_angstrom_from_the_semiconductors": 64, "structure_from_the_learned_potential": {"lattice_angstrom": [[4.174, 8.349, 0.0], [-8.349, 8.349, 0.0], [2.481, -3.115, 40.254]], "species": ["V", "V", "V", "V", "V", "V", "V", "V", "V", "V", "Pt", "Pt", "Pt", "Pt", "Pt", "Pt", "Pt", "Pt", "Pt", "Pt", "P", "Pt", "Pt", "Pt", "Pt", "Pt", "Pt", "P", "P", "In", "Pt", "P", "P", "P", "Pt", "Pt", "In", "In", "Pt", "In", "In", "In", "P", "P", "P", "P", "P", "P", "In", "In", "In", "In", "In", "In", "P", "P", "P", "P", "P", "P", "In", "In", "In", "In", "In", "In", "P", "P", "P", "P", "P", "P", "In", "In", "In", "In", "In", "In", "P", "P", "P", "P", "P", "P", "In", "In", "In", "In", "In", "In", "P", "P", "P", "P", "P", "P", "In", "In", "In", "In", "In", "In", "P", "P", "P", "P", "P", "P", "In", "In", "In", "In", "In", "In", "P", "P", "P", "P", "P", "P", "In", "In", "In", "In", "In", "In", "Pt", "P", "Pt", "Pt", "Pt", "P", "P", "Pt", "P", "P", "P", "Pt", "Pt", "In", "Pt", "Pt", "Pt", "Pt", "Pt", "Pt", "Pt", "Pt", "Pt", "Pt", "Pt", "V", "V", "V", "V", "V", "V", "V", "V", "V", "V", "Pt", "Pt", "Pt", "Pt", "Pt", "Pt", "Pt", "Pt", "Pt", "Pt", "Pt", "Pt", "Pt", "Pt", "Pt", "Pt", "Pt", "Pt", "Pt", "Pt", "V", "V", "V", "V", "V", "V", "V", "V", "V", "V", "Pt", "Pt", "Pt", "Pt", "Pt", "Pt", "Pt", "Pt", "Pt", "Pt", "Pt", "Pt", "Pt", "Pt", "Pt", "Pt", "Pt", "Pt", "Pt", "Pt"], "cartesian_positions_angstrom": [[-3.512, 9.259, -16.092], [-2.261, 6.637, -16.097], [-4.804, 11.846, -16.04], [-1.495, 13.476, -15.992], [-1.012, 4.288, -16.005], [1.03, 8.418, -16.002], [0.274, 1.79, -15.898], [-0.225, 10.828, -15.962], [-6.831, 7.596, -15.942], [2.265, 6.018, -15.927], [-1.304, 8.656, -14.705], [-3.548, 4.596, -14.608], [1.39, 3.862, -14.589], [-2.673, 11.247, -14.623], [3.319, 8.068, -14.59], [-4.335, 7.21, -14.612], [0.005, 6.268, -14.602], [-3.813, 13.777, -14.541], [-5.554, 9.779, -14.514], [-1.917, 2.38, -14.453], [-7.024, 8.143, -13.615], [-0.253, 10.656, -13.182], [2.318, 6.148, -12.971], [0.333, 1.65, -12.75], [-6.075, 6.223, -12.675], [-3.367, 9.287, -12.793], [-4.764, 11.581, -12.5], [-4.526, 4.425, -12.416], [-1.148, 8.706, -12.394], [1.857, 8.784, -12.349], [-2.463, 5.439, -12.232], [-3.962, 7.186, -12.266], [-1.34, 3.38, -12.256], [-4.089, 13.69, -12.1], [0.772, 4.206, -11.987], [-0.114, 6.777, -11.906], [-6.435, 10.472, -10.581], [-2.839, 10.634, -10.582], [-1.651, 2.072, -10.378], [-2.365, 14.64, -10.088], [1.895, 6.232, -10.146], [-1.76, 6.235, -9.819], [-6.275, 8.476, -8.891], [2.158, 8.537, -8.979], [-2.113, 12.44, -8.886], [-1.991, 3.886, -8.865], [-2.139, 8.547, -8.872], [-6.267, 12.431, -8.799], [-0.039, 0.042, -7.397], [0.006, 4.148, -7.304], [0.041, 8.448, -7.467], [0.072, 12.444, -7.446], [-4.167, 8.341, -7.372], [-4.183, 12.506, -7.339], [0.01, 2.064, -5.853], [0.002, 6.322, -5.948], [-0.0, 10.44, -5.882], [-4.182, 6.212, -5.957], [-4.181, 10.416, -5.881], [-4.165, 14.628, -5.922], [-6.262, 6.262, -4.428], [-6.262, 10.436, -4.428], [2.087, 6.262, -4.428], [-2.087, 2.087, -4.428], [-2.087, 6.262, -4.428], [-2.087, 10.436, -4.428], [-6.262, 8.349, -2.952], [2.087, 4.174, -2.952], [2.087, 8.349, -2.952], [-2.087, 4.174, -2.952], [-2.087, 8.349, -2.952], [-2.087, 12.524, -2.952], [0.0, 12.524, -1.476], [-4.174, 8.349, -1.476], [-4.174, 12.524, -1.476], [0.0, 0.0, -1.476], [0.0, 4.174, -1.476], [0.0, 8.349, -1.476], [-4.174, 6.262, 0.0], [-4.174, 10.436, 0.0], [-4.174, 14.611, 0.0], [0.0, 2.087, 0.0], [0.0, 6.262, 0.0], [0.0, 10.436, 0.0], [-2.087, 2.087, 1.476], [-2.087, 6.262, 1.476], [-2.087, 10.436, 1.476], [-2.087, 14.611, 1.476], [-6.262, 10.436, 1.476], [2.087, 6.262, 1.476], [-2.087, 4.174, 2.952], [-2.087, 8.349, 2.952], [-2.087, 12.524, 2.952], [-6.262, 8.349, 2.952], [2.087, 4.174, 2.952], [2.087, 8.349, 2.952], [0.0, 0.0, 4.428], [0.0, 4.174, 4.428], [0.0, 8.349, 4.428], [-4.174, 4.174, 4.428], [-4.174, 8.349, 4.428], [-4.174, 12.524, 4.428], [-0.002, 2.085, 5.903], [0.003, 6.261, 5.895], [0.003, 10.432, 5.91], [-4.15, 6.271, 5.905], [-4.215, 10.432, 5.912], [-4.168, 14.606, 5.9], [-2.073, 14.63, 7.36], [-6.297, 10.441, 7.425], [2.088, 6.273, 7.37], [-2.074, 2.097, 7.398], [-2.065, 6.263, 7.398], [-2.116, 10.387, 7.354], [-1.938, 12.486, 8.771], [2.02, 8.356, 8.839], [-2.008, 4.186, 8.873], [2.086, 4.196, 8.877], [-2.117, 8.347, 8.901], [-6.338, 8.342, 8.894], [-4.036, 12.721, 10.117], [-4.218, 7.904, 10.311], [0.023, 4.665, 10.395], [4.084, 8.274, 10.405], [-4.076, 4.088, 10.399], [-0.045, 8.401, 10.446], [-4.434, 14.488, 12.06], [-1.074, 1.963, 12.048], [-4.598, 6.027, 12.154], [0.706, 10.466, 12.166], [-0.366, 6.508, 12.312], [-4.544, 9.59, 12.335], [-1.641, 10.52, 12.379], [-3.708, 11.724, 12.631], [-6.608, 6.982, 12.751], [-5.899, 12.834, 12.728], [-2.434, 5.714, 12.765], [-2.387, 8.417, 13.025], [0.311, 3.62, 12.913], [2.01, 7.876, 12.879], [-6.787, 9.309, 13.045], [-2.198, 13.491, 14.44], [-0.94, 1.556, 14.442], [-2.098, 4.114, 14.449], [1.406, 5.721, 14.562], [-0.082, 8.197, 14.604], [-1.239, 10.83, 14.603], [-3.912, 15.669, 14.628], [-4.547, 9.097, 14.647], [-5.736, 11.586, 14.657], [-3.49, 6.497, 14.696], [-6.936, 9.493, 15.928], [0.218, 3.644, 15.921], [1.01, 10.31, 15.98], [-2.336, 8.65, 15.971], [-1.055, 6.133, 15.966], [-3.511, 11.199, 16.009], [-4.356, 4.398, 16.038], [2.2, 7.896, 16.037], [-5.708, 7.094, 16.092], [-4.737, 13.617, 16.068], [-4.605, 9.104, 17.309], [-2.473, 13.268, 17.236], [-5.871, 11.567, 17.301], [-3.796, 15.774, 17.294], [1.239, 5.732, 17.25], [-0.838, 1.582, 17.195], [-0.05, 8.232, 17.287], [-2.072, 4.054, 17.207], [-1.267, 10.731, 17.296], [-3.352, 6.582, 17.32], [-6.919, 9.495, 18.803], [-4.806, 13.67, 18.771], [0.188, 3.64, 18.772], [2.268, 7.832, 18.766], [-1.058, 6.137, 18.771], [1.049, 10.329, 18.764], [-2.32, 8.666, 18.813], [-4.37, 4.479, 18.775], [-3.548, 11.19, 18.785], [-5.654, 7.002, 18.792], [-0.855, 1.543, 20.116], [1.249, 5.704, 20.103], [-2.09, 4.049, 20.108], [-0.018, 8.234, 20.122], [-3.362, 6.589, 20.138], [-1.259, 10.752, 20.134], [-4.617, 9.118, 20.149], [-2.496, 13.266, 20.135], [-5.851, 11.577, 20.126], [-3.778, 15.759, 20.131], [-6.919, 9.474, 21.491], [-4.774, 13.678, 21.468], [0.177, 3.613, 21.454], [2.295, 7.804, 21.443], [-1.072, 6.148, 21.457], [1.023, 10.329, 21.458], [-2.305, 8.668, 21.49], [-4.392, 4.498, 21.451], [-3.532, 11.186, 21.467], [-5.651, 7.004, 21.481], [-0.879, 1.501, 22.979], [1.236, 5.716, 22.893], [-2.11, 4.049, 22.962], [0.015, 8.259, 22.959], [-3.357, 6.57, 23.009], [-1.265, 10.782, 23.002], [-4.6, 9.087, 22.978], [-2.483, 13.286, 23.006], [-5.838, 11.582, 22.937], [-3.767, 15.741, 23.07]]}, "structure_relaxed_in_r2scan": {"lattice_angstrom": [[4.174, 8.349, 0.0], [-8.349, 8.349, 0.0], [2.471, -3.114, 40.254]], "species": ["V", "V", "V", "V", "V", "V", "V", "V", "V", "V", "Pt", "Pt", "Pt", "Pt", "Pt", "Pt", "Pt", "Pt", "Pt", "Pt", "P", "Pt", "Pt", "Pt", "Pt", "Pt", "Pt", "P", "P", "In", "Pt", "P", "P", "P", "Pt", "Pt", "In", "In", "Pt", "In", "In", "In", "P", "P", "P", "P", "P", "P", "In", "In", "In", "In", "In", "In", "P", "P", "P", "P", "P", "P", "In", "In", "In", "In", "In", "In", "P", "P", "P", "P", "P", "P", "In", "In", "In", "In", "In", "In", "P", "P", "P", "P", "P", "P", "In", "In", "In", "In", "In", "In", "P", "P", "P", "P", "P", "P", "In", "In", "In", "In", "In", "In", "P", "P", "P", "P", "P", "P", "In", "In", "In", "In", "In", "In", "P", "P", "P", "P", "P", "P", "In", "In", "In", "In", "In", "In", "Pt", "P", "Pt", "Pt", "Pt", "P", "P", "Pt", "P", "P", "P", "Pt", "Pt", "In", "Pt", "Pt", "Pt", "Pt", "Pt", "Pt", "Pt", "Pt", "Pt", "Pt", "Pt", "V", "V", "V", "V", "V", "V", "V", "V", "V", "V", "Pt", "Pt", "Pt", "Pt", "Pt", "Pt", "Pt", "Pt", "Pt", "Pt", "Pt", "Pt", "Pt", "Pt", "Pt", "Pt", "Pt", "Pt", "Pt", "Pt", "V", "V", "V", "V", "V", "V", "V", "V", "V", "V", "Pt", "Pt", "Pt", "Pt", "Pt", "Pt", "Pt", "Pt", "Pt", "Pt", "Pt", "Pt", "Pt", "Pt", "Pt", "Pt", "Pt", "Pt", "Pt", "Pt"], "cartesian_positions_angstrom": [[-3.544, 9.282, -16.074], [-2.265, 6.66, -16.117], [-4.799, 11.808, -16.041], [-1.496, 13.473, -16.016], [-1.022, 4.332, -16.028], [1.028, 8.415, -16.002], [0.252, 1.821, -15.978], [-0.244, 10.864, -15.995], [-6.835, 7.557, -15.945], [2.281, 6.008, -15.951], [-1.336, 8.696, -14.727], [-3.531, 4.611, -14.651], [1.31, 3.876, -14.643], [-2.568, 11.259, -14.639], [3.326, 8.087, -14.633], [-4.353, 7.231, -14.621], [0.002, 6.326, -14.638], [-3.812, 13.74, -14.568], [-5.617, 9.8, -14.514], [-1.77, 2.487, -14.42], [-7.026, 8.112, -13.626], [-0.156, 10.631, -13.258], [2.321, 6.169, -13.051], [0.343, 1.592, -12.688], [-6.083, 6.167, -12.686], [-3.352, 9.276, -12.852], [-4.78, 11.496, -12.425], [-4.483, 4.386, -12.473], [-1.116, 8.722, -12.418], [1.895, 8.772, -12.36], [-2.465, 5.474, -12.286], [-4.002, 7.208, -12.24], [-1.24, 3.467, -12.27], [-4.121, 13.631, -12.167], [0.905, 4.166, -12.031], [-0.109, 6.744, -11.945], [-6.484, 10.444, -10.501], [-2.862, 10.541, -10.548], [-1.616, 2.118, -10.416], [-2.279, 14.614, -10.094], [1.854, 6.221, -10.153], [-1.787, 6.278, -9.865], [-6.276, 8.441, -8.866], [2.159, 8.55, -9.014], [-2.105, 12.409, -8.895], [-2.007, 3.92, -8.893], [-2.164, 8.55, -8.832], [-6.262, 12.441, -8.772], [-0.056, 0.035, -7.398], [-0.015, 4.15, -7.308], [0.056, 8.456, -7.482], [0.078, 12.443, -7.441], [-4.182, 8.335, -7.328], [-4.162, 12.505, -7.334], [0.004, 2.066, -5.861], [-0.003, 6.33, -5.955], [0.002, 10.436, -5.885], [-4.183, 6.2, -5.942], [-4.182, 10.424, -5.87], [-4.169, 14.629, -5.922], [-6.262, 6.262, -4.428], [-6.262, 10.436, -4.428], [2.087, 6.262, -4.428], [-2.087, 2.087, -4.428], [-2.087, 6.262, -4.428], [-2.087, 10.436, -4.428], [-6.262, 8.349, -2.952], [2.087, 4.174, -2.952], [2.087, 8.349, -2.952], [-2.087, 4.174, -2.952], [-2.087, 8.349, -2.952], [-2.087, 12.524, -2.952], [0.0, 12.524, -1.476], [-4.174, 8.349, -1.476], [-4.174, 12.524, -1.476], [0.0, 0.0, -1.476], [0.0, 4.174, -1.476], [0.0, 8.349, -1.476], [-4.174, 6.262, 0.0], [-4.174, 10.436, 0.0], [-4.174, 14.611, 0.0], [0.0, 2.087, 0.0], [0.0, 6.262, 0.0], [0.0, 10.436, 0.0], [-2.087, 2.087, 1.476], [-2.087, 6.262, 1.476], [-2.087, 10.436, 1.476], [-2.087, 14.611, 1.476], [-6.262, 10.436, 1.476], [2.087, 6.262, 1.476], [-2.087, 4.174, 2.952], [-2.087, 8.349, 2.952], [-2.087, 12.524, 2.952], [-6.262, 8.349, 2.952], [2.087, 4.174, 2.952], [2.087, 8.349, 2.952], [0.0, 0.0, 4.428], [0.0, 4.174, 4.428], [0.0, 8.349, 4.428], [-4.174, 4.174, 4.428], [-4.174, 8.349, 4.428], [-4.174, 12.524, 4.428], [0.003, 2.085, 5.897], [0.025, 6.261, 5.893], [0.004, 10.432, 5.911], [-4.145, 6.273, 5.91], [-4.215, 10.435, 5.912], [-4.155, 14.606, 5.898], [-2.07, 14.632, 7.371], [-6.296, 10.428, 7.42], [2.111, 6.251, 7.374], [-2.066, 2.09, 7.389], [-2.045, 6.276, 7.386], [-2.116, 10.401, 7.351], [-1.944, 12.496, 8.788], [2.06, 8.344, 8.83], [-1.979, 4.19, 8.856], [2.092, 4.175, 8.898], [-2.09, 8.356, 8.902], [-6.301, 8.34, 8.914], [-4.039, 12.631, 10.17], [-4.178, 7.913, 10.335], [0.03, 4.678, 10.415], [4.105, 8.229, 10.399], [-4.048, 4.141, 10.364], [0.003, 8.406, 10.424], [-4.406, 14.453, 12.089], [-1.06, 1.916, 12.056], [-4.57, 6.03, 12.174], [0.736, 10.504, 12.11], [-0.42, 6.537, 12.3], [-4.554, 9.615, 12.308], [-1.583, 10.532, 12.371], [-3.614, 11.695, 12.684], [-6.592, 6.957, 12.786], [-5.979, 12.916, 12.75], [-2.425, 5.661, 12.794], [-2.389, 8.466, 13.021], [0.289, 3.585, 12.963], [1.992, 7.816, 12.892], [-6.776, 9.297, 13.059], [-2.315, 13.424, 14.488], [-0.974, 1.54, 14.447], [-2.138, 4.065, 14.474], [1.343, 5.702, 14.577], [-0.082, 8.216, 14.612], [-1.245, 10.812, 14.602], [-3.891, 15.686, 14.644], [-4.537, 9.108, 14.635], [-5.682, 11.599, 14.61], [-3.452, 6.53, 14.687], [-6.935, 9.5, 15.889], [0.185, 3.612, 15.91], [1.001, 10.298, 15.999], [-2.339, 8.646, 15.971], [-1.08, 6.166, 15.981], [-3.524, 11.193, 16.028], [-4.387, 4.415, 16.03], [2.202, 7.853, 16.024], [-5.699, 7.112, 16.072], [-4.752, 13.633, 16.05], [-4.612, 9.116, 17.298], [-2.48, 13.284, 17.242], [-5.886, 11.567, 17.256], [-3.787, 15.777, 17.298], [1.216, 5.726, 17.248], [-0.851, 1.57, 17.185], [-0.052, 8.233, 17.293], [-2.092, 4.05, 17.2], [-1.272, 10.732, 17.293], [-3.37, 6.587, 17.312], [-6.925, 9.512, 18.791], [-4.83, 13.665, 18.75], [0.178, 3.637, 18.756], [2.263, 7.825, 18.751], [-1.079, 6.129, 18.758], [1.041, 10.324, 18.752], [-2.331, 8.668, 18.801], [-4.38, 4.481, 18.759], [-3.563, 11.197, 18.762], [-5.657, 7.019, 18.785], [-0.867, 1.542, 20.101], [1.226, 5.717, 20.096], [-2.104, 4.045, 20.098], [-0.03, 8.236, 20.111], [-3.37, 6.583, 20.139], [-1.278, 10.758, 20.122], [-4.621, 9.118, 20.14], [-2.508, 13.272, 20.117], [-5.863, 11.588, 20.118], [-3.788, 15.777, 20.098], [-6.928, 9.476, 21.478], [-4.784, 13.698, 21.448], [0.166, 3.619, 21.441], [2.284, 7.81, 21.433], [-1.087, 6.144, 21.445], [1.004, 10.335, 21.449], [-2.316, 8.668, 21.477], [-4.406, 4.499, 21.436], [-3.54, 11.198, 21.441], [-5.672, 7.006, 21.478], [-0.874, 1.517, 22.95], [1.231, 5.72, 22.881], [-2.123, 4.05, 22.96], [-0.022, 8.251, 22.932], [-3.372, 6.574, 22.999], [-1.28, 10.78, 22.996], [-4.6, 9.112, 22.943], [-2.51, 13.286, 22.974], [-5.846, 11.6, 22.908], [-3.797, 15.743, 23.09]]}}, {"contact_face": "(103)", "contact_strains_percent": [3.7, 1.0], "area_angstrom2": 69.7, "formula": "In32P36Pt42V18", "electron_barrier_eV": 0.48, "hole_barrier_eV": 0.86, "interface_energy_J_per_m2": 0.62, "k_mesh": [4, 4, 1], "largest_force_eV_per_angstrom": 0.115, "relaxation_settled": true, "thickest_mixed_layer_angstrom": 1.1, "contact_atoms": 60, "contact_atoms_over_3.6_angstrom_from_the_semiconductors": 26, "structure_from_the_learned_potential": {"lattice_angstrom": [[8.349, 0.0, 0.0], [0.0, 8.349, 0.0], [-0.52, 3.652, 37.353]], "species": ["V", "V", "Pt", "Pt", "Pt", "Pt", "Pt", "Pt", "V", "P", "V", "P", "Pt", "Pt", "Pt", "Pt", "P", "Pt", "Pt", "P", "In", "In", "In", "In", "P", "P", "P", "P", "In", "In", "In", "In", "P", "P", "P", "P", "In", "In", "In", "In", "P", "P", "P", "P", "In", "In", "In", "In", "P", "P", "P", "P", "In", "In", "In", "In", "P", "P", "P", "P", "In", "In", "In", "In", "P", "P", "P", "P", "In", "In", "In", "In", "P", "P", "P", "P", "In", "In", "In", "In", "P", "P", "Pt", "Pt", "Pt", "Pt", "Pt", "P", "V", "Pt", "V", "P", "Pt", "Pt", "Pt", "Pt", "Pt", "V", "Pt", "V", "V", "Pt", "Pt", "Pt", "V", "V", "V", "Pt", "Pt", "Pt", "Pt", "Pt", "Pt", "V", "V", "V", "Pt", "Pt", "Pt", "Pt", "Pt", "Pt", "V", "V", "V", "Pt", "Pt", "Pt"], "cartesian_positions_angstrom": [[6.973, 2.591, -14.987], [1.426, 8.176, -14.878], [6.972, 8.224, -14.894], [4.235, 2.583, -14.855], [6.875, 5.354, -14.817], [1.319, 2.548, -14.818], [4.14, 8.129, -14.808], [1.459, 5.444, -14.782], [4.155, 5.305, -14.71], [0.079, 4.116, -13.445], [5.542, 1.205, -13.047], [3.606, 3.758, -12.895], [2.769, 6.828, -12.84], [5.575, 6.771, -12.765], [5.899, 3.783, -12.738], [2.796, 1.484, -12.742], [7.568, 8.268, -12.715], [8.236, 2.071, -12.381], [0.072, 6.202, -12.355], [4.133, 8.273, -11.612], [6.426, 2.171, -10.384], [1.822, 6.267, -10.352], [6.556, 6.195, -10.348], [1.673, 1.993, -10.357], [2.094, 4.129, -8.939], [6.3, 0.016, -8.904], [6.297, 4.178, -8.811], [2.024, 8.319, -8.808], [4.152, 4.173, -7.4], [4.188, 8.348, -7.45], [0.056, 4.175, -7.36], [-0.038, 8.349, -7.333], [4.174, 6.268, -5.928], [4.176, 2.076, -5.928], [0.0, 6.252, -5.885], [0.003, 2.096, -5.886], [6.262, 2.087, -4.428], [6.262, 6.262, -4.428], [2.087, 2.087, -4.428], [2.087, 6.262, -4.428], [6.262, 4.174, -2.952], [6.262, 0.0, -2.952], [2.087, 4.174, -2.952], [2.087, 0.0, -2.952], [0.0, 8.349, -1.476], [0.0, 4.174, -1.476], [4.174, 8.349, -1.476], [4.174, 4.174, -1.476], [0.0, 2.087, 0.0], [0.0, 6.262, 0.0], [4.174, 2.087, 0.0], [4.174, 6.262, 0.0], [2.087, 6.262, 1.476], [2.087, 2.087, 1.476], [6.262, 6.262, 1.476], [6.262, 2.087, 1.476], [2.087, 0.0, 2.952], [2.087, 4.174, 2.952], [6.262, 0.0, 2.952], [6.262, 4.174, 2.952], [4.174, 4.174, 4.428], [4.174, 8.349, 4.428], [0.0, 4.174, 4.428], [0.0, 0.0, 4.428], [4.181, 6.261, 5.941], [4.156, 2.083, 5.891], [0.014, 6.27, 5.93], [0.0, 2.082, 5.87], [6.264, 2.096, 7.321], [6.279, 6.289, 7.43], [2.063, 2.068, 7.354], [2.092, 6.261, 7.44], [6.335, 4.145, 8.824], [2.041, 4.122, 8.86], [6.283, 0.07, 8.861], [2.115, 0.031, 8.91], [4.206, 3.98, 10.231], [4.223, 0.452, 10.373], [0.015, 0.188, 10.378], [0.023, 3.776, 10.432], [3.373, 6.18, 11.607], [6.448, 6.11, 11.622], [4.176, 2.376, 12.375], [0.019, 1.94, 12.391], [4.908, 7.662, 12.77], [7.838, 7.511, 12.88], [7.762, 4.699, 12.888], [6.207, 1.502, 12.98], [4.955, 4.905, 13.037], [2.226, 4.693, 13.036], [2.021, 7.378, 13.212], [2.106, 2.079, 13.465], [6.173, 3.248, 14.669], [3.5, 0.623, 14.78], [3.589, 6.164, 14.872], [0.693, 0.559, 14.885], [6.379, 6.145, 14.873], [0.795, 6.127, 14.9], [0.738, 3.423, 14.94], [3.522, 3.398, 15.033], [6.302, 0.477, 15.076], [2.163, 4.766, 16.784], [4.912, 1.924, 16.707], [7.724, 7.501, 16.789], [4.937, 7.511, 16.85], [7.732, 4.78, 16.826], [2.164, 1.994, 16.82], [7.718, 2.032, 16.813], [2.196, 7.592, 16.819], [5.032, 4.748, 16.798], [0.798, 3.37, 18.674], [3.558, 0.619, 18.68], [6.351, 6.159, 18.692], [3.585, 6.203, 18.695], [6.386, 3.384, 18.722], [0.81, 0.627, 18.695], [6.385, 0.647, 18.729], [0.841, 6.215, 18.735], [3.627, 3.413, 18.707], [7.778, 2.01, 20.594], [2.189, 7.603, 20.606], [4.98, 4.794, 20.566], [2.246, 4.81, 20.604], [4.981, 2.047, 20.566], [7.783, 7.613, 20.584], [5.024, 7.662, 20.647], [7.864, 4.849, 20.628], [2.262, 2.079, 20.674]]}, "structure_relaxed_in_r2scan": {"lattice_angstrom": [[8.349, 0.0, 0.0], [0.0, 8.349, 0.0], [-0.545, 3.637, 37.347]], "species": ["V", "V", "Pt", "Pt", "Pt", "Pt", "Pt", "Pt", "V", "P", "V", "P", "Pt", "Pt", "Pt", "Pt", "P", "Pt", "Pt", "P", "In", "In", "In", "In", "P", "P", "P", "P", "In", "In", "In", "In", "P", "P", "P", "P", "In", "In", "In", "In", "P", "P", "P", "P", "In", "In", "In", "In", "P", "P", "P", "P", "In", "In", "In", "In", "P", "P", "P", "P", "In", "In", "In", "In", "P", "P", "P", "P", "In", "In", "In", "In", "P", "P", "P", "P", "In", "In", "In", "In", "P", "P", "Pt", "Pt", "Pt", "Pt", "Pt", "P", "V", "Pt", "V", "P", "Pt", "Pt", "Pt", "Pt", "Pt", "V", "Pt", "V", "V", "Pt", "Pt", "Pt", "V", "V", "V", "Pt", "Pt", "Pt", "Pt", "Pt", "Pt", "V", "V", "V", "Pt", "Pt", "Pt", "Pt", "Pt", "Pt", "V", "V", "V", "Pt", "Pt", "Pt"], "cartesian_positions_angstrom": [[6.981, 2.624, -15.019], [1.456, 8.179, -14.921], [7.014, 8.27, -14.887], [4.237, 2.588, -14.883], [6.888, 5.373, -14.838], [1.314, 2.551, -14.858], [4.149, 8.139, -14.848], [1.467, 5.422, -14.785], [4.135, 5.258, -14.634], [0.045, 4.108, -13.436], [5.483, 1.16, -13.001], [3.597, 3.717, -12.867], [2.739, 6.905, -12.884], [5.546, 6.777, -12.813], [5.891, 3.746, -12.824], [2.756, 1.464, -12.799], [7.53, 8.268, -12.692], [8.253, 2.049, -12.375], [0.059, 6.218, -12.374], [4.126, 8.306, -11.549], [6.358, 2.152, -10.425], [1.824, 6.308, -10.374], [6.52, 6.208, -10.365], [1.682, 1.991, -10.374], [2.1, 4.146, -8.971], [6.316, 0.015, -8.892], [6.282, 4.17, -8.845], [2.03, 8.332, -8.802], [4.151, 4.173, -7.403], [4.202, 8.344, -7.439], [0.054, 4.174, -7.393], [-0.029, 8.345, -7.318], [4.173, 6.266, -5.924], [4.174, 2.078, -5.927], [0.001, 6.24, -5.887], [0.002, 2.106, -5.891], [6.262, 2.087, -4.428], [6.262, 6.262, -4.428], [2.087, 2.087, -4.428], [2.087, 6.262, -4.428], [6.262, 4.174, -2.952], [6.262, 0.0, -2.952], [2.087, 4.174, -2.952], [2.087, 0.0, -2.952], [0.0, 8.349, -1.476], [0.0, 4.174, -1.476], [4.174, 8.349, -1.476], [4.174, 4.174, -1.476], [0.0, 2.087, 0.0], [0.0, 6.262, 0.0], [4.174, 2.087, 0.0], [4.174, 6.262, 0.0], [2.087, 6.262, 1.476], [2.087, 2.087, 1.476], [6.262, 6.262, 1.476], [6.262, 2.087, 1.476], [2.087, 0.0, 2.952], [2.087, 4.174, 2.952], [6.262, 0.0, 2.952], [6.262, 4.174, 2.952], [4.174, 4.174, 4.428], [4.174, 8.349, 4.428], [0.0, 4.174, 4.428], [0.0, 0.0, 4.428], [4.186, 6.258, 5.937], [4.163, 2.085, 5.897], [0.018, 6.271, 5.933], [0.009, 2.083, 5.868], [6.278, 2.085, 7.326], [6.278, 6.272, 7.432], [2.065, 2.072, 7.362], [2.105, 6.259, 7.442], [6.368, 4.129, 8.839], [2.062, 4.124, 8.886], [6.271, 0.056, 8.876], [2.126, 0.034, 8.919], [4.239, 3.981, 10.246], [4.213, 0.513, 10.4], [0.016, 0.127, 10.381], [0.046, 3.753, 10.468], [3.343, 6.19, 11.588], [6.437, 6.098, 11.583], [4.198, 2.449, 12.462], [0.003, 1.875, 12.385], [4.899, 7.648, 12.762], [7.837, 7.456, 12.914], [7.749, 4.688, 12.944], [6.198, 1.483, 12.969], [4.97, 4.929, 13.065], [2.228, 4.759, 13.068], [2.037, 7.442, 13.198], [2.062, 2.085, 13.443], [6.173, 3.217, 14.697], [3.49, 0.658, 14.761], [3.596, 6.212, 14.91], [0.678, 0.561, 14.883], [6.371, 6.146, 14.898], [0.798, 6.182, 14.877], [0.778, 3.442, 14.948], [3.502, 3.438, 15.016], [6.325, 0.488, 15.048], [2.175, 4.8, 16.787], [4.904, 1.918, 16.709], [7.717, 7.52, 16.808], [4.912, 7.507, 16.812], [7.709, 4.766, 16.872], [2.169, 2.013, 16.803], [7.696, 2.04, 16.798], [2.164, 7.616, 16.81], [5.013, 4.737, 16.796], [0.797, 3.376, 18.654], [3.559, 0.621, 18.665], [6.318, 6.183, 18.674], [3.581, 6.233, 18.654], [6.395, 3.404, 18.711], [0.794, 0.613, 18.705], [6.365, 0.659, 18.735], [0.825, 6.208, 18.722], [3.618, 3.409, 18.706], [7.774, 2.034, 20.586], [2.168, 7.607, 20.59], [4.981, 4.803, 20.558], [2.213, 4.798, 20.63], [4.981, 2.069, 20.575], [7.774, 7.636, 20.576], [4.996, 7.657, 20.632], [7.82, 4.857, 20.587], [2.236, 2.057, 20.642]]}}, {"contact_face": "(001)", "contact_strains_percent": [4.3, -3.0], "area_angstrom2": 104.6, "formula": "In50P54Pt76V30", "electron_barrier_eV": 0.3, "hole_barrier_eV": 1.04, "interface_energy_J_per_m2": 0.68, "rough_electron_barriers_at_the_semiconductors_upper_and_lower_faces_from_the_field_in_its_middle_eV": [0.37, 0.22], "k_mesh": [4, 2, 1], "largest_force_eV_per_angstrom": 0.084, "relaxation_settled": true, "thickest_mixed_layer_angstrom": 3.1, "contact_atoms": 106, "contact_atoms_over_3.6_angstrom_from_the_semiconductors": 63, "structure_from_the_learned_potential": {"lattice_angstrom": [[-8.349, 0.0, 0.0], [-4.174, -12.523, 0.0], [0.083, 4.872, 40.036]], "species": ["V", "V", "V", "V", "V", "V", "V", "V", "V", "V", "Pt", "Pt", "Pt", "Pt", "Pt", "Pt", "Pt", "Pt", "Pt", "P", "Pt", "Pt", "Pt", "P", "P", "Pt", "Pt", "Pt", "Pt", "P", "P", "P", "Pt", "Pt", "In", "Pt", "In", "In", "In", "In", "In", "In", "P", "P", "P", "P", "P", "P", "In", "In", "In", "In", "In", "In", "P", "P", "P", "P", "P", "P", "In", "In", "In", "In", "In", "In", "P", "P", "P", "P", "P", "P", "In", "In", "In", "In", "In", "In", "P", "P", "P", "P", "P", "P", "In", "In", "In", "In", "In", "In", "P", "P", "P", "P", "P", "P", "In", "In", "In", "In", "In", "In", "P", "P", "P", "P", "P", "P", "In", "In", "In", "In", "In", "In", "P", "P", "P", "P", "P", "P", "In", "In", "In", "In", "In", "In", "Pt", "Pt", "P", "Pt", "P", "P", "P", "P", "P", "Pt", "Pt", "Pt", "In", "Pt", "Pt", "Pt", "Pt", "Pt", "Pt", "Pt", "Pt", "Pt", "Pt", "Pt", "V", "V", "V", "V", "V", "V", "V", "V", "V", "V", "Pt", "Pt", "Pt", "Pt", "Pt", "Pt", "Pt", "Pt", "Pt", "Pt", "Pt", "Pt", "Pt", "Pt", "Pt", "Pt", "Pt", "Pt", "Pt", "Pt", "V", "V", "V", "V", "V", "V", "V", "V", "V", "V", "Pt", "Pt", "Pt", "Pt", "Pt", "Pt", "Pt", "Pt", "Pt", "Pt", "Pt", "Pt", "Pt", "Pt", "Pt", "Pt", "Pt", "Pt", "Pt", "Pt"], "cartesian_positions_angstrom": [[-4.274, -5.494, -16.023], [-1.274, -1.677, -16.031], [-3.385, -7.968, -16.031], [-8.803, -4.236, -16.002], [-10.879, -10.484, -16.009], [-8.008, -6.761, -15.924], [-7.13, -9.254, -15.948], [-6.316, -11.728, -15.969], [-5.879, -0.472, -15.931], [-5.053, -3.019, -15.861], [-12.358, -12.382, -14.681], [-9.486, -8.543, -14.606], [-7.394, -2.385, -14.606], [-4.709, -9.832, -14.638], [-3.499, -1.168, -14.554], [-5.598, -7.351, -14.558], [-2.157, -6.032, -14.533], [-8.597, -11.09, -14.528], [-6.679, -4.965, -14.478], [-3.921, -4.316, -13.899], [-1.779, -3.253, -13.91], [-6.2, -11.72, -13.166], [-5.998, -0.463, -13.141], [-8.228, -4.199, -12.952], [-4.433, -8.614, -12.667], [-11.025, -10.251, -12.706], [-8.42, -6.59, -12.664], [-6.794, -9.132, -12.595], [-4.017, -6.362, -12.486], [-9.061, -8.892, -12.41], [-3.894, -0.178, -12.331], [-12.399, -12.231, -12.333], [-4.041, -2.484, -12.181], [-8.216, -2.003, -11.995], [-6.332, -7.036, -10.894], [-7.528, -4.662, -10.767], [-4.628, -4.56, -10.683], [-10.259, -6.326, -10.711], [-6.093, -1.784, -10.456], [-6.371, -10.681, -10.471], [-1.963, -2.238, -10.44], [-10.498, -10.3, -10.173], [-2.136, -4.318, -8.935], [-2.079, -0.14, -8.898], [-6.403, -3.839, -8.828], [-6.189, -8.582, -8.884], [-10.39, -8.178, -8.87], [-10.363, -12.392, -8.804], [-8.286, -8.361, -7.423], [-8.471, -4.203, -7.348], [-4.138, -8.343, -7.393], [-4.21, -4.204, -7.387], [-4.102, 0.017, -7.35], [-0.001, 0.006, -7.405], [-8.338, -6.298, -5.913], [-8.36, -2.075, -5.916], [-4.188, -6.274, -5.91], [-4.175, -2.098, -5.922], [-8.338, -10.419, -5.901], [-4.167, -10.434, -5.918], [-6.262, -10.436, -4.428], [-6.262, -6.262, -4.428], [-10.436, -10.436, -4.428], [-2.087, -6.262, -4.428], [-2.087, -2.087, -4.428], [-6.262, -2.087, -4.428], [-6.262, -8.349, -2.952], [-6.262, -4.174, -2.952], [-10.436, -8.349, -2.952], [-2.087, -4.174, -2.952], [-6.262, -12.524, -2.952], [-10.436, -12.524, -2.952], [0.0, 0.0, -1.476], [-4.174, -8.349, -1.476], [-4.174, 0.0, -1.476], [-8.349, -8.349, -1.476], [-8.349, -4.174, -1.476], [-4.174, -4.174, -1.476], [-4.174, -10.436, 0.0], [-4.174, -6.262, 0.0], [-8.349, -10.436, 0.0], [-8.349, -6.262, 0.0], [-8.349, -2.087, 0.0], [-4.174, -2.087, 0.0], [-6.262, -2.087, 1.476], [-10.436, -10.436, 1.476], [-2.087, -2.087, 1.476], [-6.262, -10.436, 1.476], [-6.262, -6.262, 1.476], [-2.087, -6.262, 1.476], [-10.436, -12.524, 2.952], [-10.436, -8.349, 2.952], [-6.262, -12.524, 2.952], [-6.262, -8.349, 2.952], [-6.262, -4.174, 2.952], [-2.087, -4.174, 2.952], [-4.174, -4.174, 4.428], [-4.174, 0.0, 4.428], [-8.349, -4.174, 4.428], [0.0, 0.0, 4.428], [-4.174, -8.349, 4.428], [-8.349, -8.349, 4.428], [-4.109, -2.093, 5.887], [-8.413, -10.428, 5.934], [-8.272, -2.097, 5.906], [-4.237, -10.424, 5.897], [-4.17, -6.271, 5.908], [-8.371, -6.262, 5.922], [-2.107, -6.284, 7.421], [-2.02, -2.099, 7.349], [-6.264, -6.268, 7.366], [-6.168, -2.117, 7.373], [-10.536, -10.398, 7.398], [-6.308, -10.399, 7.396], [-2.069, -0.007, 8.794], [-10.498, -12.53, 8.81], [-5.989, -4.21, 8.856], [-1.928, -4.181, 8.859], [-6.46, -8.297, 8.887], [-10.644, -8.34, 8.957], [-8.393, -12.395, 10.199], [-8.109, -4.188, 10.246], [-8.365, -0.386, 10.298], [-8.55, -8.556, 10.439], [-4.424, -8.3, 10.482], [-3.913, -4.025, 10.488], [-3.849, -1.763, 12.128], [-8.169, -2.328, 12.128], [-8.898, -6.298, 12.156], [-8.253, -10.551, 12.217], [-5.938, -2.726, 12.339], [-4.843, -6.164, 12.435], [-6.7, -12.333, 12.521], [-1.959, -3.041, 12.577], [-10.565, -10.849, 12.647], [-6.856, -4.884, 12.671], [-2.619, -5.32, 12.758], [-4.38, -12.032, 12.796], [-5.508, -9.424, 12.84], [-9.897, -8.355, 12.964], [-4.09, -7.463, 14.34], [-1.965, -1.333, 14.411], [-10.458, -12.372, 14.46], [-8.497, -6.3, 14.458], [-7.627, -8.801, 14.521], [-9.288, -3.766, 14.518], [-11.526, -9.941, 14.539], [-5.579, -2.4, 14.544], [-4.776, -4.929, 14.532], [-6.932, -11.336, 14.596], [-10.002, -8.13, 15.822], [-2.482, -5.601, 15.846], [-4.541, -11.886, 15.89], [-6.245, -6.863, 15.893], [-7.893, -1.864, 15.888], [-7.039, -4.378, 15.904], [-5.437, -9.352, 15.957], [-3.3, -3.132, 15.955], [-9.148, -10.611, 15.967], [-4.141, -0.616, 15.981], [-11.458, -10.0, 17.195], [-7.711, -8.742, 17.202], [-3.921, -7.493, 17.1], [-10.627, -12.511, 17.169], [-6.838, -11.249, 17.236], [-9.352, -3.742, 17.18], [-5.611, -2.486, 17.203], [-1.823, -1.23, 17.152], [-8.541, -6.246, 17.139], [-4.764, -4.992, 17.191], [-9.159, -10.632, 18.651], [-5.387, -9.364, 18.645], [-9.998, -8.121, 18.632], [-4.139, -0.609, 18.647], [-4.552, -11.877, 18.655], [-7.068, -4.373, 18.632], [-3.298, -3.108, 18.634], [-7.899, -1.863, 18.636], [-6.225, -6.869, 18.61], [-2.469, -5.617, 18.619], [-6.852, -11.253, 20.017], [-11.443, -9.995, 19.991], [-7.695, -8.751, 19.982], [-1.841, -1.231, 19.988], [-10.61, -12.508, 19.999], [-4.764, -4.995, 19.974], [-9.356, -3.739, 19.969], [-5.607, -2.494, 20.001], [-3.93, -7.49, 19.958], [-8.523, -6.248, 19.979], [-9.137, -10.634, 21.347], [-5.4, -9.382, 21.333], [-9.962, -8.12, 21.316], [-4.141, -0.608, 21.336], [-4.561, -11.875, 21.344], [-7.072, -4.374, 21.323], [-3.305, -3.11, 21.331], [-7.906, -1.859, 21.331], [-6.245, -6.885, 21.304], [-2.458, -5.613, 21.309], [-6.852, -11.249, 22.886], [-11.408, -10.0, 22.774], [-7.696, -8.769, 22.825], [-1.841, -1.216, 22.812], [-10.625, -12.516, 22.818], [-4.78, -5.001, 22.745], [-9.35, -3.734, 22.767], [-5.632, -2.495, 22.79], [-3.915, -7.496, 22.717], [-8.517, -6.248, 22.802]]}, "structure_relaxed_in_r2scan": {"lattice_angstrom": [[-8.349, 0.0, 0.0], [-4.174, -12.523, 0.0], [0.094, 4.886, 40.009]], "species": ["V", "V", "V", "V", "V", "V", "V", "V", "V", "V", "Pt", "Pt", "Pt", "Pt", "Pt", "Pt", "Pt", "Pt", "Pt", "P", "Pt", "Pt", "Pt", "P", "P", "Pt", "Pt", "Pt", "Pt", "P", "P", "P", "Pt", "Pt", "In", "Pt", "In", "In", "In", "In", "In", "In", "P", "P", "P", "P", "P", "P", "In", "In", "In", "In", "In", "In", "P", "P", "P", "P", "P", "P", "In", "In", "In", "In", "In", "In", "P", "P", "P", "P", "P", "P", "In", "In", "In", "In", "In", "In", "P", "P", "P", "P", "P", "P", "In", "In", "In", "In", "In", "In", "P", "P", "P", "P", "P", "P", "In", "In", "In", "In", "In", "In", "P", "P", "P", "P", "P", "P", "In", "In", "In", "In", "In", "In", "P", "P", "P", "P", "P", "P", "In", "In", "In", "In", "In", "In", "Pt", "Pt", "P", "Pt", "P", "P", "P", "P", "P", "Pt", "Pt", "Pt", "In", "Pt", "Pt", "Pt", "Pt", "Pt", "Pt", "Pt", "Pt", "Pt", "Pt", "Pt", "V", "V", "V", "V", "V", "V", "V", "V", "V", "V", "Pt", "Pt", "Pt", "Pt", "Pt", "Pt", "Pt", "Pt", "Pt", "Pt", "Pt", "Pt", "Pt", "Pt", "Pt", "Pt", "Pt", "Pt", "Pt", "Pt", "V", "V", "V", "V", "V", "V", "V", "V", "V", "V", "Pt", "Pt", "Pt", "Pt", "Pt", "Pt", "Pt", "Pt", "Pt", "Pt", "Pt", "Pt", "Pt", "Pt", "Pt", "Pt", "Pt", "Pt", "Pt", "Pt"], "cartesian_positions_angstrom": [[-4.285, -5.484, -16.016], [-1.273, -1.665, -16.013], [-3.394, -7.968, -16.01], [-8.789, -4.254, -15.996], [-10.901, -10.496, -16.035], [-8.019, -6.772, -15.952], [-7.154, -9.266, -15.985], [-6.346, -11.729, -15.981], [-5.896, -0.474, -15.946], [-5.078, -3.04, -15.856], [-12.379, -12.376, -14.69], [-9.476, -8.562, -14.625], [-7.393, -2.367, -14.607], [-4.731, -9.838, -14.669], [-3.521, -1.173, -14.56], [-5.61, -7.345, -14.579], [-2.155, -6.052, -14.545], [-8.612, -11.108, -14.603], [-6.739, -4.982, -14.494], [-3.888, -4.333, -13.892], [-1.787, -3.261, -13.945], [-6.251, -11.677, -13.189], [-6.024, -0.396, -13.158], [-8.249, -4.184, -12.979], [-4.427, -8.598, -12.731], [-11.054, -10.229, -12.706], [-8.467, -6.605, -12.67], [-6.761, -9.096, -12.585], [-4.018, -6.344, -12.501], [-9.035, -8.912, -12.431], [-3.918, -0.183, -12.378], [-12.455, -12.201, -12.35], [-4.033, -2.501, -12.209], [-8.204, -1.998, -12.011], [-6.366, -7.007, -10.912], [-7.503, -4.606, -10.806], [-4.631, -4.553, -10.707], [-10.271, -6.324, -10.702], [-6.077, -1.79, -10.477], [-6.286, -10.662, -10.476], [-1.964, -2.24, -10.441], [-10.503, -10.298, -10.175], [-2.118, -4.316, -8.918], [-2.077, -0.132, -8.9], [-6.388, -3.827, -8.822], [-6.18, -8.55, -8.883], [-10.391, -8.178, -8.856], [-10.354, -12.402, -8.815], [-8.282, -8.362, -7.423], [-8.45, -4.21, -7.339], [-4.13, -8.344, -7.379], [-4.205, -4.207, -7.39], [-4.096, 0.015, -7.349], [0.005, -0.008, -7.414], [-8.336, -6.299, -5.901], [-8.358, -2.082, -5.906], [-4.186, -6.271, -5.896], [-4.174, -2.103, -5.916], [-8.339, -10.418, -5.896], [-4.165, -10.447, -5.916], [-6.262, -10.436, -4.428], [-6.262, -6.262, -4.428], [-10.436, -10.436, -4.428], [-2.087, -6.262, -4.428], [-2.087, -2.087, -4.428], [-6.262, -2.087, -4.428], [-6.262, -8.349, -2.952], [-6.262, -4.174, -2.952], [-10.436, -8.349, -2.952], [-2.087, -4.174, -2.952], [-6.262, -12.524, -2.952], [-10.436, -12.524, -2.952], [0.0, 0.0, -1.476], [-4.174, -8.349, -1.476], [-4.174, 0.0, -1.476], [-8.349, -8.349, -1.476], [-8.349, -4.174, -1.476], [-4.174, -4.174, -1.476], [-4.174, -10.436, 0.0], [-4.174, -6.262, 0.0], [-8.349, -10.436, 0.0], [-8.349, -6.262, 0.0], [-8.349, -2.087, 0.0], [-4.174, -2.087, 0.0], [-6.262, -2.087, 1.476], [-10.436, -10.436, 1.476], [-2.087, -2.087, 1.476], [-6.262, -10.436, 1.476], [-6.262, -6.262, 1.476], [-2.087, -6.262, 1.476], [-10.436, -12.524, 2.952], [-10.436, -8.349, 2.952], [-6.262, -12.524, 2.952], [-6.262, -8.349, 2.952], [-6.262, -4.174, 2.952], [-2.087, -4.174, 2.952], [-4.174, -4.174, 4.428], [-4.174, 0.0, 4.428], [-8.349, -4.174, 4.428], [0.0, 0.0, 4.428], [-4.174, -8.349, 4.428], [-8.349, -8.349, 4.428], [-4.117, -2.092, 5.886], [-8.414, -10.429, 5.931], [-8.279, -2.097, 5.902], [-4.236, -10.423, 5.896], [-4.171, -6.274, 5.898], [-8.374, -6.257, 5.915], [-2.113, -6.299, 7.42], [-2.027, -2.088, 7.354], [-6.264, -6.268, 7.362], [-6.176, -2.117, 7.378], [-10.534, -10.392, 7.404], [-6.31, -10.389, 7.4], [-2.076, 0.003, 8.808], [-10.506, -12.531, 8.816], [-5.979, -4.21, 8.865], [-1.953, -4.185, 8.849], [-6.468, -8.293, 8.894], [-10.638, -8.343, 8.982], [-8.4, -12.428, 10.214], [-8.133, -4.195, 10.208], [-8.372, -0.383, 10.323], [-8.531, -8.619, 10.455], [-4.433, -8.348, 10.478], [-3.908, -4.003, 10.534], [-3.913, -1.729, 12.2], [-8.208, -2.379, 12.108], [-8.921, -6.304, 12.182], [-8.311, -10.598, 12.248], [-5.992, -2.703, 12.391], [-4.848, -6.171, 12.479], [-6.71, -12.327, 12.539], [-1.998, -3.03, 12.639], [-10.6, -10.95, 12.677], [-6.858, -4.883, 12.612], [-2.631, -5.308, 12.816], [-4.398, -12.081, 12.84], [-5.468, -9.446, 12.833], [-9.857, -8.338, 12.982], [-4.118, -7.48, 14.35], [-1.991, -1.315, 14.438], [-10.471, -12.416, 14.492], [-8.512, -6.274, 14.477], [-7.563, -8.754, 14.528], [-9.27, -3.744, 14.557], [-11.477, -9.946, 14.543], [-5.593, -2.426, 14.591], [-4.802, -4.948, 14.548], [-6.899, -11.302, 14.605], [-9.988, -8.137, 15.818], [-2.492, -5.578, 15.875], [-4.526, -11.895, 15.919], [-6.247, -6.848, 15.895], [-7.894, -1.844, 15.917], [-7.04, -4.371, 15.938], [-5.416, -9.351, 15.96], [-3.301, -3.13, 15.944], [-9.125, -10.612, 15.957], [-4.135, -0.609, 15.962], [-11.44, -10.004, 17.197], [-7.707, -8.74, 17.205], [-3.908, -7.497, 17.096], [-10.603, -12.5, 17.182], [-6.835, -11.243, 17.253], [-9.356, -3.733, 17.205], [-5.598, -2.48, 17.241], [-1.821, -1.227, 17.167], [-8.542, -6.237, 17.146], [-4.762, -4.99, 17.192], [-9.158, -10.628, 18.649], [-5.373, -9.361, 18.637], [-9.994, -8.116, 18.608], [-4.122, -0.602, 18.645], [-4.541, -11.87, 18.65], [-7.068, -4.374, 18.621], [-3.295, -3.106, 18.634], [-7.891, -1.853, 18.632], [-6.22, -6.87, 18.591], [-2.477, -5.618, 18.608], [-6.845, -11.247, 20.011], [-11.434, -9.988, 19.986], [-7.697, -8.745, 19.958], [-1.834, -1.228, 19.975], [-10.611, -12.497, 19.998], [-4.77, -4.998, 19.96], [-9.356, -3.736, 19.956], [-5.604, -2.48, 20.002], [-3.925, -7.489, 19.94], [-8.522, -6.242, 19.967], [-9.114, -10.62, 21.341], [-5.403, -9.379, 21.329], [-9.956, -8.117, 21.292], [-4.127, -0.59, 21.326], [-4.561, -11.868, 21.338], [-7.072, -4.372, 21.308], [-3.309, -3.102, 21.323], [-7.902, -1.852, 21.321], [-6.249, -6.885, 21.274], [-2.463, -5.609, 21.289], [-6.841, -11.243, 22.904], [-11.412, -9.994, 22.734], [-7.687, -8.772, 22.802], [-1.849, -1.204, 22.778], [-10.616, -12.507, 22.778], [-4.78, -4.992, 22.694], [-9.364, -3.728, 22.724], [-5.623, -2.489, 22.754], [-3.916, -7.488, 22.678], [-8.524, -6.246, 22.734]]}}], "notes_on_the_results": {"notes": ["in cells 1, 2 and 3 the two interfaces together are rich in the semiconductor's anions, as the search could choose among a face's endings and add atoms; a real contact with fewer to draw on could have another barrier", "in 3 of its 4 cells the two crystals have mixed, so the interface isn't abrupt: the barrier there is that of the mixed layer found, and not of the contact's own crystal and face, and the interface energy includes the heat of that reaction, as far as this thin cell and short search let it go", "the search could add or remove atoms at the chemical potentials given, as if from a reservoir, and the interface energy includes what that gained; had the two crystals been their only source, with pure elements left over, the same cells would give 1.29 J/m², or less if those elements reacted in turn"]}, "run_times": ["structure search with the learned potential PET-MAD, 4 runs (127 to 211 atoms): 903 to 1,024 s each on 16 vCPUs (AMD EPYC, Intel Xeon).", "r²SCAN relaxation in our DFT code, 2 runs (127 to 128 atoms): 197 to 277 s each on 16 vCPUs (AMD EPYC).", "r²SCAN single point in our DFT code (127 atoms): 1,032 s on 16 vCPUs (AMD EPYC).", "r²SCAN relaxation in our DFT code, 2 runs (210 to 211 atoms): 235 to 667 s each on 60 vCPUs (AMD EPYC, Intel Xeon).", "r²SCAN single point in our DFT code, 2 runs (210 to 211 atoms): 136 to 200 s each on 60 vCPUs (AMD EPYC).", "r²SCAN single point in our DFT code (128 atoms): 195 s on 16 vCPUs (AMD EPYC)."]}